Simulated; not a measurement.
{"formula": "CePuCl6", "space_group": "P-6", "property": "electric field gradients and quadrupole couplings", "method": {"name": "r²SCAN+U (U = 1 eV on Ce and 1 eV on Pu)", "program": "dft", "known_error": "In our tests on 74 crystals, none a known magnet or with a U, 83 quadrupole couplings lay typically 10% from the measured ones, but small ones can be far off, and in four salts with nearly degenerate d orbitals Fe's Mössbauer splittings were mostly 1.6 to 3 times too large."}, "notes": ["The gradients are for atoms at rest. Vzz is the tensor's principal value of largest size. A coupling is the size of eQVzz/h, for the isotope's tabulated quadrupole moment Q (Stone, IAEA, INDC(NDS)-0833, 2021). A site's number counts its element's sites in the structure's order.", "Spin–orbit coupling is left out, which can move the gradients at and beside Ce and Pu. In our tests it moved some heavy elements' by next to nothing, and Bi's in Bi₂Se₃ by over half.", "The remaining notes are on the crystal's structure and ground state.", "In our tests on UO₂, CeO₂ and CeF₃, the gap in r²SCAN+U was about 1 to 3 eV too narrow (against the measured gaps in Chen and Kaltsoyannis, J. Phys. Chem. C 126, 11426, 2022; Lukens et al., Chemical Science, 2023; and Itoh et al., Journal of Luminescence, 2009).", "r²SCAN+U can choose the wrong magnetic order, or give one to a crystal that really has none."], "caution": "The crystal's structure or ground state is in some doubt; see the notes after the results.", "structure": {"cell": {"a": 7.475, "c": 4.302}, "sites": [["Ce", "1a", 0, 0, 0], ["Pu", "1d", "1/3", "2/3", 0.5], ["Cl", "3j", 0.0577, 0.4218, 0], ["Cl", "3k", 0.2781, 0.2498, 0.5]], "relaxed_in": "r²SCAN+U (U = 1 eV on Ce and 1 eV on Pu)", "starting_structure": "a calculated one from the Open Quantum Materials Database"}, "values": {"sites": {"Ce": {"Vzz_1e21_V_per_m2": null}, "Pu": {"Vzz_1e21_V_per_m2": null}, "Cl1": {"Vzz_1e21_V_per_m2": -5.17, "asymmetry": 0.3, "Vzz_axis": "at right angles to c", "isotope": "35Cl", "quadrupole_coupling_size_MHz": 10.2, "highest_NQR_line_MHz": 5.19}, "Cl2": {"Vzz_1e21_V_per_m2": -4.47, "asymmetry": 0.67, "Vzz_axis": "at right angles to c", "isotope": "35Cl", "quadrupole_coupling_size_MHz": 8.83, "highest_NQR_line_MHz": 4.74}}}, "ground_state": {"method": "r²SCAN+U", "program": "dft", "energy_above_hull_meV_per_atom": 1, "magnetic_order": "ferromagnetic", "kind_of_order_is_decided_in_this_method": false}, "notes_on_the_results": {"notes": ["In 10²¹ V/m², Vzz comes out as −3.35 (asymmetry 0.19) at Ce and +10.8 (asymmetry 0.41) at Pu. That isn't given as a value, since the f shell may be partly filled, and this calculation can't be relied on for which of its orbitals are filled.", "By Löwdin's projections, Cl1's p orbital along the axis of Vzz holds 1.85 electrons, and the two across it 1.77 each on average; Cl2's p orbital along the axis of Vzz holds 1.86 electrons, and the two across it 1.78 each on average. These counts move charge from anions to cations, so they compare only between sites with like neighbours, and to about 0.03 electron. In our tests an imbalance of under 0.2 electron followed the gradient poorly.", "The gradients are those of the magnetic state, whose order, uneven filling of the orbitals or slight distortion can give a site a gradient or an asymmetry that the structure's symmetry forbids. Where it makes a site's atoms differ, the largest is given. Vzz runs from −5.17 to −4.69 at Cl1 and from −4.47 to −4.23 at Cl2. An NQR line leaves out the hyperfine field of that order, which would split it.", "The remaining notes are on the crystal's structure and ground state.", "The ground state's moments on plutonium are the spins alone, without the orbital moments that spin–orbit coupling brings. The real moments on plutonium, and their order, may be quite different, or they may vanish.", "The magnetic order is undecided, since the lowest states are too close to rank with confidence.", "An order of the f orbitals strains the crystal by up to 0.3% and shifts atoms by up to 0.02 Å, which is averaged out in the structure that is given.", "The electrons with a U may settle in several states, and this is the lowest that a search found in this cell."]}, "run_times": {"this_property": ["r²SCAN+U single point with electric field gradients (8 atoms, 240 k-points, spin-polarised): 2.2 min on 16 vCPUs (Intel Xeon).", "r²SCAN+U single point (8 atoms, 240 k-points, spin-polarised): 47 s on 16 vCPUs (AMD EPYC).", "Together these used 48 vCPU-minutes."]}}